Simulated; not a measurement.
{"step": "SiH3Br* → SiH3* + Br*", "face": "ZrSi₂(021)", "about": "Part of a network of reactions for the thermal atomic layer deposition of ZrSi2 on itself. The slab was cut from the crystal at rev-vdW-DF2's lattice (a = 3.698, b = 14.789, c = 3.674 Å), and is 8.9 Å thick, with its lowest 56% of atoms held and Si outermost. In rev-vdW-DF2 it had the lowest surface energy, by only 2.8%, of 36 endings of 9 low-index faces that aren't polar, each in its smallest cell, at chemical potentials midway between those of the film's equilibria with its two neighbouring solids. In rev-vdW-DF2's tests of this slab with Cl, CO and an adatom, a finer k-mesh than the energies' moved an energy of adsorption by up to 0.02 eV (1.3%), a wider cell (where the site was the same) by 0.03 eV (2.3%), and more held layers by 0.10 eV (7.1%), where the percentages are of those energies' mean size. By rev-vdW-DF2's static energies this ending would take up more Si even at the film's Si-poor limit, so a lone fragment here binds to a face that would probably be partly covered.", "method": "Plane-wave PAW DFT in our DFT code. rev-vdW-DF2 made the structures and vibrations, from starts that learned potentials proposed, and r²SCAN+rVV10, optB88-vdW and RPBE are single points on those structures. optB88-vdW is close kin to rev-vdW-DF2, so their agreement shows little, and RPBE has no dispersion, so it binds large fragments too weakly. A star marks what is adsorbed. Each fragment is alone in its cell on a clean face, where a film that grows is crowded and rough. Energies are electronic, with no zero-point energy unless they say so. The slab is Zr18Si36, with its lowest 30 atoms held, in a cell of 0.92 nm² by 25 Å, with a dipole correction. Its k-mesh is 2×2 shifted for structures and 3×3 for energies, which are extrapolated from a Gaussian smearing of 0.2 eV. Each energy had a search for lower electronic states. rev-vdW-DF2's also tested for a magnet, and the other methods have spin only where it found one. Wavenumbers are with the slab held still, so by the reduced mass the stretch of a bond to one of its atoms is too low, by up to about half where that atom is much the lighter. Reactants and products are each at their lowest found, and apart, from runs that aren't among those timed here. For a metal complex that any cycle doses, a whole silane, H2, O2, O3 and N2O, that is only among the forms in which it lands from the gas. Free molecules and solids were relaxed in rev-vdW-DF2 too, in cells and meshes of their own, and each method has one cutoff for them and the slab. Atoms count as bonded within 1.22 times the sum of their covalent radii plus 0.1 Å, and hollows of different stacking aren't told apart.", "search": "The learned potential PET-MAD began 18 scans and 40 guesses with the bonds half made, and refined the lowest, which it also tried at 24 other places. Another learned potential climbed from 32 copies of the lowest tops. DFT tried 3 of the lowest paths, and a lower one may exist. Moves between sites and conformers are taken to be faster than the step. One calculator jumped between all these structures, which is the likely cause of any warning on its trajectory's energy.", "known_errors": ["Against 15 barriers of small molecules on Ru, Rh, Ir and NiAl, derived from measurements (three are those of functionals that match molecular beams, one of them RPBE), the mean absolute error was 0.41 eV (46% of the mean size) in rev-vdW-DF2, 0.50 (55%) in r²SCAN+rVV10, 0.35 (39%) in optB88-vdW and 0.16 (18%) in RPBE. On average rev-vdW-DF2 put the 7 from the gas 0.56 eV (77%) too low, the 5 splittings on the surface 0.29 eV (31%) too low and the 3 recombinations 0.28 eV (22%) too high. In rev-vdW-DF2, 29 differences between them of over 0.2 eV (0.87 on average) were 58% off, and 86% had the right sign. So rev-vdW-DF2 missed our pass mark (0.2 eV and 25%, with differences under 50% off and 85% right in sign). RPBE met it. Trends between faces are barely tested. No measured case had a halogen, a precursor or a large ligand, or was on Mo or a silicide.", "A random 162 steps were searched again on PET-MAD alone, about three times as hard and from another seed. In rev-vdW-DF2 its top was over 0.1 eV lower (about 14% of a typical barrier) in 24, and that much higher in 11. Only 10 of the lower ones were converged saddles that lead to the products, and those were at most 0.5 eV lower.", "As a test of the program alone, VASP made r²SCAN+rVV10 single points on the same structures for 1099 steps of smaller fragments without spin. Its barriers differed from our DFT code's by a mean 0.004 eV (0.6% of their mean size), and by at most 0.03."], "outcome": "The top is a saddle that was converged on DFT's forces, with a negative curvature along its mode. DFT relaxations from its two sides gave the structures before and after it. Those could stop at 0.05 eV/Å, so either may be a shelf and no true minimum.", "top_above_the_reactants_eV": {"rev-vdW-DF2": 0.12, "r²SCAN+rVV10": 0.17, "optB88-vdW": 0.17, "RPBE": 0.25, "range": "0.13 eV, 73% of their mean size (0.05 eV without RPBE)"}, "top_above_the_free_molecule_eV": {"rev-vdW-DF2": -0.41, "r²SCAN+rVV10": -0.36, "optB88-vdW": -0.37, "RPBE": 0.31, "range": "0.72 eV, 199% of their mean size (0.05 eV without RPBE)", "signs": "differ, but only by RPBE's"}, "reaction_energy_eV": {"rev-vdW-DF2": -1.67, "r²SCAN+rVV10": -1.84, "optB88-vdW": -1.6, "RPBE": -1.37, "range": "0.47 eV, 29% of their mean size (0.24 eV without RPBE)", "signs": "agree"}, "rates": {"about": "By transition-state theory, at kT/h over the highest in free energy of the top and the two sides, with no tunnelling, diffusion or count of equivalent paths. Where two fragments meet, a constant is per site, and is to be multiplied by both coverages. The adsorbate's atoms vibrate harmonically on a rigid slab, with imaginary modes and those under 50 cm⁻¹ raised to that, which understates the entropy of what is loosely bound.", "°C": [200, 300, 400], "forward": {"rev-vdW-DF2_zero_point_change_to_the_top_eV": -0.03, "rev-vdW-DF2_prefactor_over_the_top_at_300_°C_per_s": "1.1e+12", "log10_rate_constant_per_s": {"rev-vdW-DF2": [11.0, 11.2, 11.3], "r²SCAN+rVV10": [10.5, 10.8, 11.0], "optB88-vdW": [10.5, 10.7, 10.9], "RPBE": [9.7, 10.1, 10.4], "range": [1.3, 1.1, 0.9], "range_without_RPBE": [0.5, 0.5, 0.4]}}, "backward": {"rev-vdW-DF2_zero_point_change_to_the_top_eV": -0.01, "rev-vdW-DF2_prefactor_over_the_top_at_300_°C_per_s": "4.2e+12", "log10_rate_constant_per_s": {"rev-vdW-DF2": [-6.4, -3.0, -0.7], "r²SCAN+rVV10": [-8.7, -5.0, -2.4], "optB88-vdW": [-6.2, -2.9, -0.6], "RPBE": [-4.5, -1.5, 0.6], "range": [4.2, 3.5, 3.0], "range_without_RPBE": [2.5, 2.1, 1.8]}}, "from_the_gas": {"about": "Of an ideal gas that is trapped at every collision, and then either leaves or takes this step, on 15 sites a nm².", "collisions_per_site_and_s_at_10_Pa": [7700.0, 7000.0, 6400.0], "log10_chance_per_collision": {"rev-vdW-DF2": [-0.3, -0.6, -1.0], "r²SCAN+rVV10": [-0.6, -1.0, -1.3], "optB88-vdW": [-0.5, -0.9, -1.2], "RPBE": [-7.5, -6.8, -6.3], "range": [7.2, 6.2, 5.3], "range_without_RPBE": [0.3, 0.4, 0.3]}}}, "in_rev-vdW-DF2": {"apart": {"SiH3Br*": "Si to 1 Zr; H to 1 Zr", "Br*": "Br to 1 Si and 1 Zr", "SiH3*": "Si to 1 Si and 1 Zr; H to 1 Zr"}, "along_the_path": {"before": {"eV_against_the_top_on_the_structures_mesh": -0.13, "parting_Si1–Br5_Å": 2.27, "bonded": "Si to 1 Zr; H to 1 Zr"}, "top": {"eV_against_the_top_on_the_structures_mesh": 0.0, "parting_Si1–Br5_Å": 2.5, "bonded": "Si to 1 Si and 1 Zr; H to 1 Zr; Br to 1 Si"}, "after": {"eV_against_the_top_on_the_structures_mesh": -0.98, "parting_Si1–Br5_Å": 4.66, "bonded": "Si to 1 Si and 1 Zr; H to 1 Zr; Br to 1 Si"}}, "at_the_top": {"bonds_to_the_slab_Å": {"Si1–Si(s)": [2.67], "Si1–Zr(s)": [2.91], "H4–Zr(s)": [2.0], "Br5–Si(s)": [2.89]}, "own_bonds_Å": {"Si1–H2": 1.49, "Si1–H3": 1.49, "Si1–H4": 1.59, "Si1–Br5": 2.5}, "bader_charge_e": -0.31, "bader_charges_e": {"Si1": 2.15, "H2": -0.62, "H3": -0.62, "H4": -0.64, "Br5": -0.57}, "work_function_eV": {"clean": 4.95, "with_it": 5.33}, "d_band_centre_of_the_bonded_atoms_when_clean_eV": 1.31, "largest_move_of_a_slab_atom_Å": 0.08, "wavenumbers_cm-1": "66i 31 65 135 151 206 381 590 642 715 810 1203 1564 2085 2178", "structure_Å": "Si1 0.00 0.00 1.57; H2 -0.30 -1.46 1.56; H3 0.99 0.45 2.58; H4 -0.41 1.36 0.87; Br5 -2.12 0.47 2.82; Zr(s) -0.53 1.01 -1.10; Si(s) 1.72 -0.52 -0.40; Si(s) -2.99 0.45 0.06"}}, "notes": ["SiH3Br* is taken as it lands from the gas, with no full bond from its Si to the slab. A form with one may be much lower, and may be the one in which it lands on another face."], "run_times": ["a search for a fragment's poses with the learned potential PET-MAD (59 atoms): 218 s on 16 vCPUs (Intel Xeon).", "a search for a step's saddles with the learned potential PET-MAD (59 atoms): 965 s on 16 vCPUs (Intel Xeon).", "rev-vdW-DF2 search for a saddle and its ends in our DFT code, with the learned potential PET-MAD choosing the steps (59 atoms): 355 s on 16 vCPUs (AMD EPYC).", "rev-vdW-DF2 relaxation of a slab in our DFT code (54 atoms): 18 s on 16 vCPUs (AMD EPYC).", "rev-vdW-DF2 single point on a slab in our DFT code, with a search for lower electronic states, 3 runs (54 to 59 atoms): 11 to 418 s each on 16 vCPUs (AMD EPYC, Intel Xeon).", "r²SCAN+rVV10 single point on a slab in our DFT code, with a search for lower electronic states, 2 runs (54 to 59 atoms): 69 to 105 s each on 16 vCPUs (AMD EPYC, Intel Xeon).", "optB88-vdW single point on a slab in our DFT code, with a search for lower electronic states, 2 runs (54 to 59 atoms): 40 to 50 s each on 16 vCPUs (Intel Xeon).", "RPBE single point on a slab in our DFT code, with a search for lower electronic states, 2 runs (54 to 59 atoms): 16 to 34 s each on 16 vCPUs (AMD EPYC, Intel Xeon).", "searches for saddles and their ends with a learned potential, and not DFT (59 atoms): 25 s on one shared H100.", "rev-vdW-DF2 force constants of an adsorbate by finite differences in our DFT code (59 atoms): 511 s on 16 vCPUs (Intel Xeon)."]}